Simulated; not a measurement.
{"formula": "SrMgSbF", "space_group": "P4/nmm", "property": "point defect", "of": {"defect": "La on Sr's site"}, "method": {"name": "HSE06 supercell at one k-point, with the atoms held where r²SCAN left them after a search in PBEsol, and corrected for its size", "program": "VASP 6.6.1, with our DFT code for the band gap and the permittivities, and pydefect 0.10.1 for the correction"}, "notes": ["Charges from +1 to −1 were calculated, in a supercell of 48 atoms whose images lie 10.0 Å apart. There, at one mean-value k-point, away from Γ, VASP relaxed eight defect structures with PBEsol, and then, with r²SCAN, the best at each charge that the defect held. A relaxation stops, often at its first step in the second functional, once it is predicted to gain under 4 meV more in the first or 8 meV in the second, and that gain is counted. One that runs out of steps may have up to 50 meV left. The size correction (after Kumagai and Oba) uses a static permittivity of 14.8 to 15.7 by axis.", "Only the nearest neighbours are listed, so longer bonds may be left out.", "The remaining notes are on the crystal's structure and ground state.", "The gap in r²SCAN is typically 20 to 30% too narrow, by our tests.", "With spin–orbit coupling a gap in r²SCAN is usually too narrow, so it needn't be nearer the real one than the gap without."], "caution": "Some of these results are doubtful; see the notes after them.", "values": {"host_band_gap_eV": 1.69, "stable_charges": null, "transition_levels": [{"charges": "+1/0", "above_valence_band_eV": null, "below_conduction_band_eV": null}]}, "structure": {"origin_choice": 2, "cell": {"a": 4.467, "c": 9.442}, "sites": [["Sr", "2c", 0.25, 0.25, 0.3725], ["Mg", "2a", 0.75, 0.25, 0], ["Sb", "2c", 0.25, 0.25, 0.8121], ["F", "2b", 0.75, 0.25, 0.5]], "relaxed_in": "r²SCAN", "starting_structure": "a calculated one from the Alexandria database"}, "ground_state": {"method": "r²SCAN", "program": "our DFT code", "energy_above_hull_meV_per_atom": 24, "magnetic_order": "none"}, "notes_on_the_results": {"notes": ["VASP then ran HSE06 on three of the defect's structures and on the perfect cell, with the atoms held. Those are the states that were stable in r²SCAN or might become so, with any other spin that lay lowest in PBEsol but that neither of the two could hold, and the hybrid hasn't tested any other charge. The valence-band top is the perfect cell's highest level, moved by r²SCAN's step from its k-point to the true top, and the gap of 1.7 eV is HSE06's by our DFT code. These values leave out spin–orbit coupling, which narrows the ground state's gap by 0.17 eV.", "The study in r²SCAN has these doubts. At a charge of 0 the electron settles on La, whose empty 4f levels r²SCAN puts too low, so that charge's energy and levels aren't settled. The hybrid ran only on its structures, so a level beside a charge of 0 isn't settled here either.", "As the Fermi level rises through the gap, the defect's charge seems to go from +1 to 0. (+1/0) isn't settled: at a charge of 0, the study in r²SCAN, with self-interaction taken out, traps its electron, and the hybrid binds it less than that study does, and by under 0.6 eV if at all, on a structure from that study. It isn't known whether the defect can turn negative.", "Counting from the valence-band top, the study from r²SCAN's energies, in the same gap, has (+1/0) at 1.38 eV. That study's energy at a charge of 0 isn't plain r²SCAN's, whose self-interaction tends to spread a carrier. The trapped electron's energy is taken from its orbital, as calculated in the same structure without that carrier. Not all of that study's levels are settled.", "At a charge of +1, it has 4 F at 2.46 Å, where Sr had 4 F at 2.54 Å.", "With self-interaction taken out, the study in r²SCAN traps an electron 0.31 eV from the conduction-band bottom, at a charge of 0. Methods can differ by half an eV or more on such a carrier, even on one structure.", "Where La has a partly filled d or f shell, its levels are less sure, since its structures and spins come from semilocal functionals, and a hybrid too can misplace such a shell. At a charge of −1 the extra electrons spread widely from each of the search's usual starting structures that settled in PBEsol, whose conduction band lies too low. So three distorted starting structures were relaxed again at a k-point where that band lies 0.31 eV higher. None gave a settled structure with those electrons localised in the gap. A DX centre isn't ruled out.", "These further numbers aren't settled. A state at a charge of 0 isn't counted, since a carrier is bound less than in r²SCAN with its self-interaction taken out. If it is counted, then by HSE06's own states, at +1 and 0, (+1/0) lies 0.02 eV below the conduction-band bottom. The energy of so spread an electron depends on the cell. At its one k-point, the perfect crystal's lowest empty level lies 0.59 eV above the conduction-band bottom, and the electron gains up to 0.12 eV by exchange with itself.", "No starting structure put a second electron into the first one's distortion, so a state with two may lie lower than any here, which would deepen its level or add one."], "on_the_method": {"known_error": "Twenty donors' levels were 0.13 eV from measured ones on average, but the eight deeper than 0.1 eV were 0.3 off and the worst 1.2."}}, "run_times": {"this_property": ["Our DFT code, HSE06 single point with band energies (8 atoms, 75 k-points, bands at 3 k-points): 37 s on 16 vCPUs (AMD EPYC).", "Our DFT code, r²SCAN single point with band energies (8 atoms, 147 k-points, bands at 4 k-points): 7 s on 4 vCPUs (AMD EPYC).", "Our DFT code, r²SCAN DFPT Γ-point phonons, permittivity and Born charges with their ground state (8 atoms, 72 k-points, 200-point k-mesh for the density and further k-points of its own for the field's response): 53 s on 16 vCPUs (AMD EPYC).", "pydefect, finite-size charge corrections, 15 runs: 2 to 3 s each on 4 vCPUs (AMD EPYC), summing to 40 s.", "Its runs, timed or not, include those on the perfect crystal, and the semilocal search for the defect's structures."]}}